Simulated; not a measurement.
{"formula": "As2P", "space_group": "C2/m", "property": "phonon spectrum", "method": {"name": "harmonic phonons by finite displacements in r²SCAN+rVV10", "program": "The DFT code for the forces and phonopy 4.13 for the interpolation, with our own scripts for the force constants and sums", "known_error": "In our tests of r²SCAN on insulators without moments, the highest optical frequency at Γ, without any longitudinal shift, was typically 1.3% from the measured one (91 crystals) and the entropy at 298 K 1.2% (62), with nine in ten within about 6 and 4%, but one soft polar mode was 30% too low."}, "notes": ["The force constants are from frozen waves at 6 distinct wavevectors, on a superlattice that is at least 6 Å across.", "The LO–TO splitting is from Born charges and ε∞ found by perturbation theory with r²SCAN.", "The sums over the modes are given whether or not the crystal survives to each temperature, and leave out anharmonicity and thermal expansion.", "An instability between the calculated wavevectors could be missed, as could a weak one to a uniform strain.", "The Debye temperature is that of a Debye spectrum with the same mean frequency, and can lie far from the usual one, which rests on the sound waves.", "The dispersion's lines are in the reciprocal axes of the conventional cell, and run from Γ up to the wave that doubles the primitive cell. A point with * is interpolated, which is least sure for the lowest branches, and can make a real mode imaginary. At ζ = 0 the longitudinal modes have their shift for that direction. On a superlattice under 10 Å across, a low mode with * can be off by half or more, as one was in our test of HfVGe.", "Wavevectors q are in the reciprocal axes of the conventional cell.", "The remaining notes are on the crystal's structure and ground state.", "The gap in r²SCAN+rVV10 is typically 20 to 30% too narrow, by our tests."], "caution": "Some of these results are doubtful; see the notes after them.", "structure": {"cell": {"a": 13.554, "b": 3.495, "c": 7.327, "beta": 117.38}, "sites": [["As", "4i", 0.0669, 0, 0.4279], ["As", "4i", 0.3224, 0, 0.0627], ["P", "4i", 0.3149, 0, 0.3777]], "relaxed_in": "r²SCAN+rVV10", "starting_structure": "a calculated one from the Alexandria database"}, "values": {"has_imaginary_modes": null, "highest_frequency_cm-1": 394, "optical_frequencies_at_gamma_cm-1": [52, 86, 114, 121, 134, 148, 235, 237, 271, 314, 328, 334, 341, 387, 394], "frequencies_at_zone_boundary_cm-1": {"q = (1, 0, 1/2)": [13, 23, 48, 67, 87, 110, 112, 135, 140, 237, 243, 269, 317, 330, 333, 344, 387, 390], "q = (1, 0, 0)": [21, 56, 58, 63, 73, 101, 108, 121, 152, 237, 241, 273, 316, 327, 336, 344, 384, 391], "q = (0, 0, 1/2)": [23, 51, 58, 66, 69, 102, 110, 113, 161, 233, 237, 271, 319, 327, 335, 347, 388, 391], "q = (1/2, 1/2, 0)": [70, 83, 89, 93, 102, 128, 142, 155, 182, 234, 245, 247, 290, 291, 342, 348, 358, 365], "q = (1/2, 1/2, 1/2)": [70, 83, 86, 88, 101, 129, 142, 155, 182, 234, 245, 247, 291, 291, 342, 348, 357, 364]}, "dispersion_cm-1": {"(ζ, 0, 0)": {"ζ = 0": [0, 0, 0, 52, 86, 114, 121, 134, 148, 235, 237, 271, 314, 328, 334, 341, 387, 394], "ζ = 1/4*": [12, 18, 19, 53, 85, 113, 121, 130, 149, 236, 237, 271, 314, 328, 334, 342, 387, 394], "ζ = 1/2*": [19, 34, 37, 55, 82, 111, 117, 123, 151, 237, 238, 272, 315, 327, 335, 343, 386, 393], "ζ = 3/4*": [21, 49, 52, 59, 77, 107, 109, 122, 152, 237, 241, 272, 316, 327, 336, 344, 385, 392], "ζ = 1": [21, 56, 58, 63, 73, 101, 108, 121, 152, 237, 241, 273, 316, 327, 336, 344, 384, 391]}, "(0, ζ, 0)": {"ζ = 0": [0, 0, 0, 52, 86, 114, 121, 134, 148, 235, 237, 271, 314, 328, 334, 341, 387, 394], "ζ = 1/4*": [43, 50, 65, 91, 109, 114, 117, 149, 162, 236, 244, 256, 301, 317, 337, 347, 371, 376], "ζ = 1/2*": [72, 86, 87, 93, 97, 132, 139, 157, 182, 234, 244, 247, 291, 291, 342, 348, 358, 365], "ζ = 3/4*": [45, 61, 64, 70, 105, 130, 136, 137, 154, 236, 244, 257, 303, 324, 338, 341, 368, 376], "ζ = 1": [21, 56, 58, 63, 73, 101, 108, 121, 152, 237, 241, 273, 316, 327, 336, 344, 384, 391]}, "(0, 0, ζ)": {"ζ = 0": [0, 0, 0, 52, 86, 114, 121, 135, 148, 235, 237, 271, 315, 328, 334, 341, 387, 394], "ζ = 1/8*": [9, 18, 20, 52, 85, 114, 119, 129, 151, 234, 237, 271, 316, 328, 334, 342, 387, 394], "ζ = 1/4*": [17, 34, 38, 53, 81, 112, 115, 121, 156, 234, 237, 271, 317, 328, 334, 344, 388, 393], "ζ = 3/8*": [22, 49, 49, 59, 75, 107, 111, 115, 160, 234, 237, 271, 318, 327, 335, 346, 388, 391], "ζ = 1/2": [23, 51, 58, 66, 69, 102, 110, 113, 161, 233, 237, 271, 319, 327, 335, 347, 388, 391]}}, "density_of_states": {"bin_width_cm-1": 20, "percent_of_modes": [0, 3, 7, 7, 8, 7, 7, 7, 2, 1, 0, 6, 8, 2, 4, 4, 7, 8, 6, 4]}, "mean_frequency_cm-1": 205, "mean_frequency_by_element_cm-1": {"As": 163, "P": 287}, "debye_temperature_of_the_mean_frequency_K": 392, "widest_gap_cm-1": 49, "branch_groups": [{"branches": 9, "range_cm-1": [0, 183], "kinetic_energy_percent": {"As": 85, "P": 15}}, {"branches": 3, "range_cm-1": [232, 273], "kinetic_energy_percent": {"As": 96}}, {"branches": 4, "range_cm-1": [289, 350], "kinetic_energy_percent": {"P": 75, "As": 25}}, {"branches": 2, "range_cm-1": [357, 394], "kinetic_energy_percent": {"P": 77, "As": 23}}], "zero_point_energy_meV_per_atom": 38.0, "vibrational_free_energy_meV_per_atom": {"50 K": 37, "100 K": 33, "200 K": 15, "298 K": -13, "600 K": -141, "1000 K": -370}, "vibrational_entropy_J_per_K_mol_atoms": {"50 K": 4.4, "100 K": 11.4, "200 K": 23.2, "298 K": 31.8, "600 K": 48.3, "1000 K": 60.9}, "isochoric_heat_capacity_J_per_K_mol_atoms": {"50 K": 7.0, "100 K": 13.5, "200 K": 20.2, "298 K": 22.6, "600 K": 24.3, "1000 K": 24.7}, "isochoric_specific_heat_at_298_K_J_per_g_K": 0.374, "mean_on_site_force_constant_N_per_m": {"As": 159, "P": 170}, "rms_displacement_along_one_axis_at_298_K_Å": null, "rms_displacement_along_one_axis_at_0_K_Å": null, "rms_displacement_by_axis_at_298_K_Å": null}, "ground_state": {"method": "r²SCAN+rVV10", "program": "dft", "energy_above_hull_meV_per_atom": 68, "magnetic_order": "none"}, "notes_on_the_results": {"notes": ["The optical frequencies at Γ are without the shift of the longitudinal modes, which takes none above the highest.", "The zone's boundary is listed only where a wave doubles the cell. The softest mode there has 87% of its kinetic energy on As and 13% on P. As moves furthest.", "A mode at Γ or on the zone's boundary is too soft, beside the calculation's noise, to be sure of its frequency or that it's real, so the displacements are unsettled and may be far off, and the sums at 50 to 200 K are less sure than the rest.", "The remaining notes are on the crystal's structure and ground state.", "Another structure of this formula, one from Alexandria in space group Cm, lies 26 meV per atom below the crystal."]}, "run_times": {"this_property": ["r²SCAN+rVV10 single point, 13 runs (6 atoms, 192 k-points): 11 to 26 s each on 4 vCPUs (AMD EPYC), summing to 5.2 min.", "r²SCAN+rVV10 single point, 36 runs (12 atoms, 96 k-points): 11 to 17 s each on 16 vCPUs (AMD EPYC), summing to 7.9 min.", "r²SCAN DFPT permittivity and Born charges with their ground state (6 atoms, 144 k-points, 972-point k-mesh for the density and further k-points of its own for the field's response): 62 s on 16 vCPUs (AMD EPYC).", "phonopy, phonon spectrum and thermal properties from given force constants (6 atoms): 5 s on 4 vCPUs (Intel Xeon).", "phonopy, phonon density of states from given force constants (6 atoms): 4 s on 4 vCPUs (Intel Xeon).", "phonopy, phonon dispersion from given force constants (6 atoms): 2 s on 4 vCPUs (Intel Xeon).", "Together these used 2.7 vCPU-hours."]}}